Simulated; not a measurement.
{"formula": "CdRuTeO6", "space_group": "P-31c", "property": "electric field gradients and quadrupole couplings", "method": {"name": "r²SCAN", "program": "dft", "known_error": "In our tests on 74 crystals, none a known magnet or with a U, 83 quadrupole couplings lay typically 10% from the measured ones, but small ones can be far off, and in four salts with nearly degenerate d orbitals Fe's Mössbauer splittings were mostly 1.6 to 3 times too large."}, "notes": ["The gradients are for atoms at rest. Vzz is the tensor's principal value of largest size. A coupling is the size of eQVzz/h, for the isotope's tabulated quadrupole moment Q (Stone, IAEA, INDC(NDS)-0833, 2021).", "Spin–orbit coupling is left out, which can move the gradients at and beside Te. In our tests it moved some heavy elements' by next to nothing, and Bi's in Bi₂Se₃ by over half.", "The remaining notes are on the crystal's structure and ground state.", "The magnetic orders were compared without spin–orbit coupling, which is strong on Ru, and can change which is lowest.", "r²SCAN can choose the wrong magnetic order, or give one to a crystal that really has none."], "caution": "Some of these results are doubtful; see the notes after them.", "values": {"sites": {"Cd": {"Vzz_1e21_V_per_m2": 2.84, "asymmetry": 0.97}, "Ru": {"Vzz_1e21_V_per_m2": 14.3, "asymmetry": 0.03, "isotope": "101Ru", "quadrupole_coupling_size_MHz": 159, "highest_NQR_line_MHz": 47.6}, "Te": {"Vzz_1e21_V_per_m2": 7.18, "asymmetry": 0.89}, "O": {"Vzz_1e21_V_per_m2": -11.8, "asymmetry": 0.64, "isotope": "17O", "quadrupole_coupling_size_MHz": 7.31, "highest_NQR_line_MHz": 2.05}}}, "structure": {"cell": {"a": 5.208, "c": 9.578}, "sites": [["Cd", "2b", 0, 0, 0], ["Ru", "2c", "1/3", "2/3", 0.25], ["Te", "2d", "2/3", "1/3", 0.25], ["O", "12i", 0.0054, 0.3674, 0.6394]], "relaxed_in": "r²SCAN", "starting_structure": "a calculated one from the Alexandria database"}, "ground_state": {"method": "r²SCAN", "program": "dft", "energy_above_hull_meV_per_atom": 14, "magnetic_order": "antiferromagnetic"}, "notes_on_the_results": {"notes": ["By Löwdin's projections, O's p orbital along the axis of Vzz holds 1.88 electrons, and the two across it 1.59 each on average. These counts move charge from anions to cations, so they compare only between sites with like neighbours, and to about 0.03 electron. In our tests such counts followed large changes of a gradient, but not always those of about 10%.", "The gradients are those of the magnetic state, whose order, uneven filling of the orbitals or slight distortion can give a site a gradient or an asymmetry that the structure's symmetry forbids. Where it makes a site's atoms differ, the largest is given. Vzz runs from −11.8 to −9.2 at O. An NQR line leaves out the hyperfine field of that order, which would split it.", "Where the asymmetry is near 1, Vzz's sign and axis say little.", "The remaining notes are on the crystal's structure and ground state.", "A distortion to a lower symmetry strains the crystal by up to 1.1% and shifts atoms by up to 0.04 Å, which is averaged out in the structure that is given.", "Without a U, the gap in r²SCAN of a compound with moments on an open d shell can be several times too narrow."]}, "run_times": {"this_property": ["r²SCAN single point with electric field gradients (36 atoms, 112 k-points, spin-polarised): 98 s on 16 vCPUs (AMD EPYC).", "r²SCAN single point (36 atoms, 112 k-points, spin-polarised): 5.1 min on 16 vCPUs (Intel Xeon).", "Together these used 1.8 vCPU-hours."]}}